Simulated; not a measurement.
{"formula": "Nb4RhPt3", "space_group": "C2/m", "property": "Bader charges", "method": {"name": "r²SCAN, with Bader's analysis of the density", "program": "our DFT code", "known_error": "In our tests on over 100 crystals, our DFT code's and VASP's mean charges of an element differed by 0.01 e in the median, and by about 0.3 e at most, in perchlorates, where our DFT code's match a calculation with all the electrons."}, "notes": ["Sites are numbered by element in the order of the structure's list, and are given only where an element's atoms differ by 0.05 e or more.", "A Bader charge is not an oxidation state: in a salt it's usually smaller, and in an alloy it also counts how the atoms share the space.", "Our own script averages the atoms' charges, and gives any maximum of the density on a bond between two like atoms of a non-metal or metalloid to those atoms.", "Electrons between the atoms, as in an electride, count as an atom's unless the density has a maximum there.", "The values leave out spin–orbit coupling."], "structure": {"cell": {"a": 9.036, "b": 3.971, "c": 7.946, "beta": 116.09}, "sites": [["Nb", "4i", 0.2481, 0, 0.3725], ["Nb", "4i", 0.252, 0, 0.8774], ["Rh", "2a", 0, 0, 0], ["Pt", "2c", 0, 0, 0.5], ["Pt", "4i", 0.4997, 0, 0.7499]], "relaxed_in": "r²SCAN", "starting_structure": "a calculated one from the Open Quantum Materials Database"}, "values": {"mean_charges_e": {"Nb": 1.11, "Rh": -0.79, "Pt": -1.21}, "charges_of_unlike_sites_e": {"Pt1": -1.16, "Pt2": -1.24}, "mean_basin_volumes_Å3": {"Nb": 13.3, "Rh": 17.0, "Pt": 19.3}}, "ground_state": {"method": "r²SCAN", "program": "our DFT code", "energy_above_hull_meV_per_atom": 0, "magnetic_order": "none"}, "run_times": {"this_property": ["Our DFT code, r²SCAN single point with Bader charges (8 atoms, 800 k-points): 15 s on 16 vCPUs (AMD EPYC)."]}}